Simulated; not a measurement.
{"formula": "Ba3Ca2Au4", "space_group": "C2/m", "property": "Bader charges", "method": {"name": "r²SCAN, with Bader's analysis of the density", "program": "our DFT code", "known_error": "In our tests on over 100 crystals, our DFT code's and VASP's mean charges of an element differed by 0.01 e in the median, and by about 0.3 e at most, in perchlorates, where our DFT code's match a calculation with all the electrons."}, "notes": ["Sites are numbered by element in the order of the structure's list, and are given only where an element's atoms differ by 0.05 e or more.", "A Bader charge is not an oxidation state: in a salt it's usually smaller, and in an alloy it also counts how the atoms share the space.", "Our own script averages the atoms' charges, and gives any maximum of the density on a bond between two like atoms of a non-metal or metalloid to those atoms.", "Electrons between the atoms, as in an electride, count as an atom's unless the density has a maximum there.", "The values leave out spin–orbit coupling."], "structure": {"cell": {"a": 13.944, "b": 4.555, "c": 10.339, "beta": 115.78}, "sites": [["Ba", "2a", 0, 0, 0], ["Ba", "4i", 0.3832, 0, 0.283], ["Ca", "4i", 0.3179, 0, 0.6498], ["Au", "4i", 0.0833, 0, 0.44], ["Au", "4i", 0.2929, 0, 0.9282]], "relaxed_in": "r²SCAN", "starting_structure": "a calculated one from the Alexandria database"}, "values": {"mean_charges_e": {"Ba": 1.18, "Ca": 1.27, "Au": -1.52}, "charges_of_unlike_sites_e": {"Au1": -1.78, "Au2": -1.26}, "mean_basin_volumes_Å3": {"Ba": 31.1, "Ca": 17.4, "Au": 41.9}}, "ground_state": {"method": "r²SCAN", "program": "our DFT code", "energy_above_hull_meV_per_atom": 74, "magnetic_order": "none"}, "run_times": {"this_property": ["Our DFT code, r²SCAN single point with Bader charges (9 atoms, 300 k-points): 12 s on 16 vCPUs (AMD EPYC)."]}}